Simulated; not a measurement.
{"fragment": "I", "formula": "I", "covered_by": "(MeCp)*, 3 in the cell, or 1.9 a nm²", "abbreviations": {"MeCp": "methylcyclopentadienyl, C6H7"}, "face": "Rh(111)", "about": "Part of a network of reactions for the thermal atomic layer deposition of Rh on itself. The slab was cut from the crystal at rev-vdW-DF2's lattice (a = 3.811 Å), and is 6.6 Å thick, with its lowest 50% of atoms held. In rev-vdW-DF2's tests of this slab with Cl, CO and an adatom, a finer k-mesh than the energies' moved an energy of adsorption by up to 0.01 eV (0.6%), a wider cell (where the site was the same) by 0.04 eV (2.1%), and more held layers by 0.06 eV (3.0%), where the percentages are of those energies' mean size. The clean slab has no moment in rev-vdW-DF2, but r²SCAN+rVV10 has a magnetic state that is 3 meV an atom lower, which isn't used.", "method": "Plane-wave PAW DFT in our DFT code. rev-vdW-DF2 made the structures and vibrations, from starts that learned potentials proposed, and r²SCAN+rVV10, optB88-vdW and RPBE are single points on those structures. optB88-vdW is close kin to rev-vdW-DF2, so their agreement shows little. RPBE has no dispersion, so it binds large fragments too weakly, to the slab and to each other. A star marks what is adsorbed. Energies are electronic, with no zero-point energy unless they say so. PET-MAD ran with D3 dispersion. The slab is Rh100, with its lowest 50 atoms held, in a cell of 1.57 nm² by 25 Å, with a dipole correction. Its k-mesh is 2×2 shifted for structures and 3×3 for energies, which are extrapolated from a Gaussian smearing of 0.2 eV. Each energy had a search for lower electronic states. rev-vdW-DF2's also tested for a magnet, and the other methods have spin only where it found one. In a bond or a structure the slab's atoms are marked (s) and the layer's (l), and z is from the slab's highest atom under the layer alone. Atoms count as bonded within 1.22 times the sum of their covalent radii plus 0.1 Å, and hollows of different stacking aren't told apart. Wavenumbers are with the slab held still, so by the reduced mass the stretch of a bond to one of its atoms is too low, by up to about half where that atom is much the lighter. The layer is held still too, so the stretch of a heavy atom's bond to one of its light atoms can be several times too low. The layer's copies are spectators, and whatever the equation names is added to them. Every structure has that same count, which stay whole on the slab but are arranged anew, and its energy is taken against the layer alone, as its own search arranged it, which needn't be the lowest way. What is added can squeeze the spectators into the rest of a small cell, which can cost more than on a wide face at this coverage. Only a metal atom that is added, bare or in a complex, may bond to spectators, and not if one of its ligands is their like. Any other bond to one counts as another species, and so as another step. Whether such a layer would form, or last at a process's temperature, isn't tested here.", "the_layer_alone_in_rev-vdW-DF2": {"copies_by_their_bonds": {"C to 1 Rh (×5)": 3}}, "known_errors": ["Against 9 binding energies of H, O and small molecules on Ru, Rh and Ir, derived from measurements, the mean absolute error was 0.33 eV (29% of the mean size) in rev-vdW-DF2, 0.49 (43%) in r²SCAN+rVV10, 0.33 (29%) in optB88-vdW and 0.29 (25%) in RPBE. In rev-vdW-DF2, all of them were too strong. RPBE's error is mostly that of NH₃ and two alkanes, which it binds too weakly or not at all. In rev-vdW-DF2, 7 differences between them of over 0.2 eV (0.61 on average) were 25% off, and 100% had the right sign. So rev-vdW-DF2 missed our pass mark (0.2 eV and 25%, with differences under 50% off and 85% right in sign). Trends between faces are barely tested. No measured case had a halogen, a precursor or a large ligand, or was on Mo or a compound.", "That check is of clean faces. Among spectators only two values were checked, water's binding among O on Ru and CO's barrier to burning among O on Rh (with 0.44 of a layer, against the measured 0.5), and the mean absolute error was 0.18 eV (20% of the mean size) in rev-vdW-DF2, 0.33 (37%) in r²SCAN+rVV10, 0.18 (21%) in optB88-vdW and 0.27 (30%) in RPBE. These are too few for a pass.", "A lower arrangement may exist. A fragment that is no step's reactant has seldom had such a start.", "Of 161 random states and tops on covered faces, a search twice as long from another seed found one lower by over 0.1 eV for 29 (18%), by 1.12 eV at most, and only a higher one for 25. It found one for 1 of the 2 that had none.", "In 14 random cases with no spin in the narrower cells, VASP's r²SCAN+rVV10 gave the saddles' heights over their two ends within 0.008 eV of this program's on average (1.0% of their mean size), and 0.04 eV at worst."], "search": "The learned potential PET-MAD relaxed 73 starts, and then 32 changes to the lowest. Another learned potential relaxed the lowest again. DFT relaxed 4 of the proposed structures.", "reaction": "I(g) → I*", "its_energy_eV": {"covered": {"rev-vdW-DF2": -3.34, "r²SCAN+rVV10": -3.55, "optB88-vdW": -3.31, "RPBE": -2.61, "range": "0.94 eV, 29% of their mean size (0.24 eV without RPBE)", "signs": "agree"}, "clean": {"rev-vdW-DF2": -3.4, "r²SCAN+rVV10": -3.62, "optB88-vdW": -3.31, "RPBE": -2.64}}, "rise_from_the_clean_face_eV": {"rev-vdW-DF2": 0.05, "r²SCAN+rVV10": 0.07, "optB88-vdW": 0.0, "RPBE": 0.04, "range": "0.07 eV, of values near zero (0.07 eV without RPBE)", "signs": "too near zero to tell"}, "in_rev-vdW-DF2": {"bonded": "I to 3 Rh", "bonded_on_the_clean_face": "I to 3 Rh", "bonds_to_the_slab_Å": {"I1–Rh(s)": [2.7, 2.7, 2.7]}, "bader_charge_e": -0.13, "work_function_eV": {"the_layer_alone": 3.85, "with_it": 3.85}, "wavenumbers_cm-1": "58 58 116", "to_the_nearest_spectators_Å": ["I1–H(l) 3.75", "I1–H(l) 3.75", "I1–H(l) 3.75"], "structure_Å": "I1 0.00 0.00 2.02; Rh(s) -1.38 -0.78 -0.16; Rh(s) 1.37 -0.80 -0.17; Rh(s) 0.01 1.58 -0.17; H(l) -2.63 -2.64 2.42; H(l) 3.61 -0.97 2.42; H(l) -0.97 3.60 2.42"}, "notes": ["Some of the clean face's values are from a cell of another width."], "run_times": ["a search for a fragment's layers with the learned potential PET-MAD (191 atoms): 3,828 s on 16 vCPUs (AMD EPYC).", "anneals by molecular dynamics, and relaxations with a learned potential, and not DFT (139 atoms): 109 s on one shared H100.", "relaxations with a learned potential, and not DFT, 2 runs (139 to 140 atoms): 1 to 2 s each on one shared H100.", "rev-vdW-DF2 relaxation of a slab in our DFT code, 9 runs (139 to 140 atoms): 152 to 963 s each on 16 vCPUs (AMD EPYC, Intel Xeon).", "a run of our DFT code that needed more memory (139 atoms): 1,418 s on 16 vCPUs (AMD EPYC).", "rev-vdW-DF2 single point on a slab in our DFT code, with a search for lower electronic states (139 atoms): 635 s on 32 vCPUs (AMD EPYC).", "a search for a fragment's poses with the learned potential PET-MAD (101 atoms): 93 s on 16 vCPUs (Intel Xeon).", "a search for a fragment's poses among spectators with the learned potential PET-MAD (140 atoms): 416 s on 16 vCPUs (Intel Xeon).", "rev-vdW-DF2 single point on a slab in our DFT code, with a search for lower electronic states, 3 runs (139 to 140 atoms): 92 to 1,286 s each on 16 vCPUs (AMD EPYC, Intel Xeon).", "r²SCAN+rVV10 single point on a slab in our DFT code, with a search for lower electronic states, 2 runs (139 to 140 atoms): 383 to 1,041 s each on 16 vCPUs (AMD EPYC, Intel Xeon).", "optB88-vdW single point on a slab in our DFT code, with a search for lower electronic states, 2 runs (139 to 140 atoms): 164 to 456 s each on 16 vCPUs (Intel Xeon).", "RPBE single point on a slab in our DFT code, with a search for lower electronic states, 2 runs (139 to 140 atoms): 117 to 121 s each on 16 vCPUs (AMD EPYC, Intel Xeon).", "rev-vdW-DF2 force constants of an adsorbate by finite differences in our DFT code (140 atoms): 259 s on 16 vCPUs (AMD EPYC)."]}